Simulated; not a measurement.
{"formula": "LaCuO2", "space_group": "R-3m", "property": "the phonon spectrum, its stability, and the vibrational entropy and zero-point energy", "method": {"name": "harmonic phonons, starting from the crystal as relaxed in r²SCAN", "program": "dft", "settings": {"functional": "PBEsol"}, "run_in": "PBEsol", "as_run": ["The crystal was first relaxed again in that method, from 18.09 to 17.68 Å³ per atom.", "The LO–TO splitting is from Born charges and ε∞ found by perturbation theory with PBEsol."], "by_quantity": ["standard entropy: PBEsol, harmonic, at 298 K, on the crystal relaxed again in that", "heat capacity: PBEsol, harmonic, at constant volume, at 298 K, on the crystal relaxed again in that", "highest phonon at Γ without LO–TO splitting: PBEsol, harmonic, on the crystal relaxed again in that"], "in_general": "Force constants come from frozen waves, after relaxing the crystal again if the functional is another, and the LO–TO splitting from Born charges. Anharmonicity is left out, so a structure that heat keeps stable can have imaginary modes. Soft modes depend strongly on the cell, and therefore on the functional. Nine in ten simple crystals' entropies lie within 6% of measured ones (76 tests; CRC Handbook; Robie and Hemingway, 1995). The DFT code gives the forces and Born charges. Our own scripts find the force constants and frequencies at the calculated wavevectors. phonopy interpolates between them, and the scripts sum over its modes."}, "notes": ["Harmonic phonons with PBEsol, by frozen waves at 8 distinct wavevectors, interpolated by phonopy from a superlattice that is at least 14 Å across. The crystal was first relaxed again in that method, from 18.09 to 17.68 Å³ per atom. The LO–TO splitting is from Born charges and ε∞ found by perturbation theory with PBEsol.", "Dispersion: every mode's frequency in cm⁻¹ along three lines from Γ, in the reciprocal axes of the conventional cell, up to the wave that doubles the primitive cell. A point with * is interpolated. At ζ = 0 the modes have the field of a long wave along that line."], "structure": {"cell": {"a": 3.852, "c": 16.89}, "sites": [["La", "3a", 0, 0, 0], ["Cu", "3b", 0, 0, 0.5], ["O", "6c", 0, 0, 0.3937]], "relaxed_in": "r²SCAN", "starting_structure": "a measured one from the Crystallography Open Database"}, "values": {"has_no_imaginary_phonon_by_PBEsol": true, "lowest_optical_phonon_at_Γ_(negative_if_imaginary)_by_PBEsol_in_cm⁻¹": 114, "highest_phonon_at_Γ_without_the_LO_shift_by_PBEsol_in_cm⁻¹": 649, "lowest_phonon_among_the_waves_that_double_the_cell_(negative_if_imaginary)_by_PBEsol_in_cm⁻¹": 20, "most_imaginary_phonon_(negative_or_0_if_there_is_none)_by_PBEsol_in_cm⁻¹": 0, "top_of_the_phonon_spectrum_by_PBEsol_in_cm⁻¹": 706, "mean_phonon_frequency_by_PBEsol_in_cm⁻¹": 268, "ratio_of_the_lowest_phonon_gap's_upper_edge_to_its_lower_(1_if_there_is_no_gap)_by_PBEsol": 1.03, "zero-point_energy_by_PBEsol_in_meV_per_atom": 49.8, "vibrational_entropy_at_298_K_by_PBEsol_in_J/(K·mol_of_atoms)": 27.9, "harmonic_heat_capacity_at_298_K_by_PBEsol_in_J/(K·mol_of_atoms)": 21.0}, "notes_on_the_results": {"notes": ["Structure in PBEsol: {\"group\": \"R-3m\", \"cell\": {\"a\": 3.824, \"c\": 16.757}, \"sites\": [[\"La\", \"3a\", 0, 0, 0], [\"Cu\", \"3b\", 0, 0, 0.5], [\"O\", \"6c\", 0, 0, 0.3933]]} Neighbours: La has 6 O at 2.43 Å. Cu has 2 O at 1.79 Å (180° apart). O has 1 Cu at 1.79 Å and 3 La at 2.43 Å. The shortest La–Cu distance is 3.56 Å, La–La 3.82 Å and Cu–Cu 3.82 Å.", "Stability: no mode is imaginary at the wavevectors that were calculated, and the interpolation finds none between them, though it can miss a weak instability to a uniform strain.", "At Γ the optical modes are at 114 (×2), 192, 284 (×2), 302 (×2), 620 and 649 cm⁻¹. That is without the field of a longitudinal wave, with which the highest is 695 cm⁻¹. The whole spectrum's top is 706 cm⁻¹.", "On the zone's boundary, where a wave doubles the cell, the lowest mode at each point is 20 cm⁻¹ at q = (0, 1/2, 1), 31 cm⁻¹ at q = (0, 0, 3/2) and 72 cm⁻¹ at q = (1/2, 0, 1/2). The softest has 58% of its kinetic energy on La and 35% on Cu. Cu moves furthest. Here q is in the reciprocal axes of the conventional cell.", "Branches, with each element's share of their kinetic energy: 6 from 0 to 239 cm⁻¹ (47% La, 44% Cu); 4 from 246 to 431 cm⁻¹ (95% O); 2 from 597 to 706 cm⁻¹ (86% O, 14% Cu). The widest gap between them spans 166 cm⁻¹. The lowest gap runs from 239 to 246 cm⁻¹, and the frequency of its upper edge is 1.03 times that of its lower edge.", "The mean frequency is 268 cm⁻¹. By element it is 129 for La, 159 for Cu and 391 for O. At 298 K the root-mean-square displacement along one axis, averaged over all directions, is 0.095 Å for La, 0.122 Å for Cu and 0.100 Å for O.", "The zero-point energy is 49.8 meV per atom, and the vibrational free energy, with it, is 6 meV per atom at 298 K, −109 at 600 K and −318 at 1000 K. At 298 K the entropy is 27.9 and the heat capacity at constant volume 21.0 J/(K·mol of atoms), which is 84% of 3R. These leave out anharmonicity and thermal expansion.", "Along (ζ, 0, 0), ζ = 0: 0 (×3), 114, 129, 192, 284, 302 (×2), 419, 620, 649; ζ = 3/8*: 50, 78, 83, 114, 163, 202, 272, 277, 306, 425, 610, 633; ζ = 3/4: 76, 79, 102, 102, 143, 182, 257, 294, 322, 384, 609, 668; ζ = 9/8*: 51, 67, 106, 108, 112, 195, 255, 308, 323, 326, 627, 689; ζ = 3/2: 20, 82, 84, 118, 146, 218, 279, 290, 300, 416, 606, 635.", "Along (ζ, ζ, 0), ζ = 0: as above; ζ = 1/6*: 39, 75, 88, 116, 170, 174, 279, 295, 297, 420, 623, 627; ζ = 1/4: 48, 84, 88, 134, 168, 195, 257, 295, 302, 428, 604, 632; ζ = 1/3*: 47, 86, 86, 145, 181, 186, 250, 296, 305, 430, 597, 636; ζ = 1/2: 20, 82, 84, 118, 146, 218, 279, 290, 300, 416, 606, 635.", "Along (0, 0, ζ), ζ = 0: 0 (×3), 114 (×2), 239, 284 (×2), 302 (×2), 649, 695; ζ = 3/8*: 12 (×2), 46, 113 (×2), 235, 275 (×2), 310 (×2), 647, 697; ζ = 3/4*: 23 (×2), 88, 110 (×2), 223, 261 (×2), 321 (×2), 643, 701; ζ = 9/8*: 29 (×2), 106 (×2), 125, 206, 250 (×2), 328 (×2), 640, 704; ζ = 3/2: 31 (×2), 105 (×2), 143, 194, 246 (×2), 330 (×2), 638, 706."]}, "run_times": {"this_calculation": ["PBEsol single point, 36 runs: from 2 s (4 atoms, 675 k-points) to 78 s (16 atoms, 96 k-points) on 4 vCPUs, summing to 19 min.", "PBEsol relaxation (4 atoms, 196 k-points, 6 steps): 18 s on 4 vCPUs (Intel Xeon).", "PBEsol single point with band energies, 2 runs (4 atoms, 196 k-points): 1 s (bands at 8 k-points) and 3 s (bands at 99 k-points) on 4 vCPUs (AMD EPYC).", "PBEsol DFPT permittivity and Born charges with their ground state (4 atoms, 196 k-points, 256-point k-mesh for the field's response in a reduced basis): 51 s on 4 vCPUs (AMD EPYC).", "phonopy, phonon spectrum and thermal properties from given force constants (4 atoms): 2 s on 4 vCPUs (AMD EPYC).", "phonopy, phonon dispersion from given force constants (4 atoms): 1 s on 4 vCPUs (AMD EPYC).", "Together these used 82 vCPU-minutes."]}}